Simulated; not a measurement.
{"formula": "KY(BH4)4", "space_group": "Cmcm", "property": "refractive index and optical absorption", "method": {"name": "r²SCAN by independent particles, moved to HSE06's gap, without excitons, local fields, phonons or spin–orbit coupling", "program": "dft", "known_error": "In our tests on 54 crystals with direct gaps over 1.2 eV, it missed the refractive index measured below the gap by 3% on average, while Abbe numbers were about a quarter too high, and absorption near the edge was often only half the measured."}, "notes": ["The onsets share the error of HSE06's gap. In our tests on 19 crystals other than halides to which it gave over 6 eV, HSE06 missed the measured gap, mostly an edge of absorption, by 0.65 eV on average, and was usually too narrow.", "Coordinates of k are in the reciprocal axes of the conventional cell.", "The remaining notes are on the crystal's structure and ground state.", "The gap in r²SCAN is typically 20 to 30% too narrow, by our tests."], "structure": {"cell": {"a": 8.332, "b": 12.536, "c": 9.647}, "sites": [["K", "4a", 0, 0, 0], ["Y", "4c", 0, 0.3638, 0.25], ["B", "8f", 0, 0.2552, 0.0373], ["B", "8g", 0.2403, 0.4817, 0.25], ["H", "8f", 0, 0.2055, 0.5686], ["H", "8f", 0, 0.3516, 0.013], ["H", "8g", 0.1456, 0.04, 0.25], ["H", "8g", 0.2206, 0.8868, 0.25], ["H", "16h", 0.1192, 0.2367, 0.11], ["H", "16h", 0.1561, 0.4971, 0.1473]], "relaxed_in": "r²SCAN", "starting_structure": "a calculated one from the Materials Project"}, "values": {"refractive_index_at_long_wavelengths": 1.55, "electronic_permittivity": 2.39, "refractive_index_at_589_nm": 1.56, "refractive_index_at_589_nm_by_polarisation": {"along a": 1.56, "along b": 1.56, "along c": 1.57}, "birefringence_at_long_wavelengths": 0.011, "birefringence_at_589_nm": 0.012, "abbe_number": 43, "onset_of_direct_absorption_at_1_per_μm_eV": 7.48, "onset_above_band_gap_eV": 0.16, "onset_of_direct_absorption_at_10_per_μm_eV": 7.57, "direct_absorption_at_589_nm_per_μm": 0, "efficiency_of_an_ideal_solar_cell_0.5_μm_thick_by_direct_absorption_percent": 0.0}, "ground_state": {"method": "r²SCAN", "program": "dft", "energy_above_hull_meV_per_atom": 6, "magnetic_order": "none"}, "notes_on_the_results": {"notes": ["Every transition is moved up by 0.81 eV, which makes the least direct gap 7.32 eV, as in HSE06. That is also its band gap.", "The transition across r²SCAN's least direct gap, at the zone-boundary point k = (0, 1, 0), is forbidden or nearly so: its Kane energy 2|p|²/m is under 0.01 eV. The first transition at that point whose mean Kane energy is 1 eV or more lies 0.28 eV higher.", "The polarisations' onsets lie close together: their spread, from where one reaches 1 per μm to where all do, is 0.05 eV.", "Up to 14 eV, the mean ε₂, smoothed, has peaks of 7.7 at 8.2 eV and 3.1 at 10.4 eV."]}, "run_times": {"this_property": ["HSE06 single point with band energies (44 atoms, 16 k-points, bands at 4 k-points): 28 s on 16 vCPUs (AMD EPYC).", "r²SCAN single point with independent-particle optics, 2 runs (44 atoms, 45 k-points): 11 s (1 k-point for the optics, 98 empty bands) and 97 s (141 empty bands) on 16 vCPUs (AMD EPYC).", "Together these used 36 vCPU-minutes."]}}